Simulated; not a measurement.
{"formula": "C19H17BrO2", "space_group": "P2_1", "property": "effective masses", "method": {"name": "r²SCAN+rVV10 without spin–orbit coupling or phonons, as the bare bands' conductivity masses, averaged over each edge's carriers at 300 K", "program": "The DFT code and BoltzTraP2 26.3.1"}, "notes": ["A carrier's mass is the harmonic mean over directions.", "The distance to the next band is the least at one k-point, among the states within 0.1 eV of the edge.", "A density-of-states mass gives the effective density of states at 300 K, and can lie under the conductivity mass where a band isn't parabolic.", "Values are capped at 50 mₑ. A heavier mass is only rough, and the interpolation's noise can make it far too light.", "Coordinates of k are in the reciprocal axes of the conventional cell.", "The remaining notes are on the crystal's structure and ground state.", "In a crystal of molecules, the gap in r²SCAN+rVV10 was typically 35 to 45% narrower than by G₀W₀ in our tests."], "values": {"electron_mass_mₑ": 4.8, "electron_masses_by_direction_mₑ": {"along b": 2.0, "at 3° from c": 14, "at 3° from the normal to the bc plane": 22}, "electron_density_of_states_mass_mₑ": 4.8, "effective_density_of_conduction_states_at_300_K_per_cm3": 2.6e+20, "conduction_bottom_at": "zone-boundary point k = (0, 0, 0.5)", "distance_to_the_next_conduction_band_eV": 0.0, "hole_mass_mₑ": 39, "hole_masses_by_direction_mₑ": {"along a": 16, "along b": "over 50", "normal to the ab plane": "over 50"}, "hole_density_of_states_mass_mₑ": 15, "effective_density_of_valence_states_at_300_K_per_cm3": 1.5e+21, "valence_top_at": "zone-boundary point k = (0.5, 0.5, −0.5)", "distance_to_the_next_valence_band_eV": 0.0}, "structure": {"cell": {"a": 5.626, "b": 8.278, "c": 16.476, "beta": 95.88}, "sites": [["C", "2a", 0.0385, 0, 0.1446], ["C", "2a", 0.0302, 0.9722, 0.4345], ["C", "2a", 0.06, 0.3622, 0.2403], ["C", "2a", 0.0268, 0.7373, 0.7135], ["C", "2a", 0.0827, 0.0724, 0.0715], ["C", "2a", 0.0507, 0.0119, 0.7642], ["C", "2a", 0.0959, 0.0826, 0.2917], ["C", "2a", 0.0814, 0.5594, 0.9974], ["C", "2a", 0.1199, 0.9732, 0.3528], ["C", "2a", 0.1932, 0.3659, 0.5659], ["C", "2a", 0.2129, 0.0176, 0.22], ["C", "2a", 0.1734, 0.4142, 0.8513], ["C", "2a", 0.2501, 0.8337, 0.325], ["C", "2a", 0.2326, 0.7649, 0.674], ["C", "2a", 0.2531, 0.0384, 0.7242], ["C", "2a", 0.3086, 0.3783, 0.4867], ["C", "2a", 0.289, 0.4714, 0.992], ["C", "2a", 0.3378, 0.3981, 0.9196], ["C", "2a", 0.3446, 0.9144, 0.6796], ["H", "2a", 0.0098, 0.595, 0.5468], ["H", "2a", 0.0236, 0.608, 0.2015], ["H", "2a", 0.0461, 0.6162, 0.0541], ["H", "2a", 0.1452, 0.2407, 0.5781], ["H", "2a", 0.1693, 0.9246, 0.4795], ["H", "2a", 0.1796, 0.3525, 0.4341], ["H", "2a", 0.2463, 0.1401, 0.0678], ["H", "2a", 0.2189, 0.3439, 0.2095], ["H", "2a", 0.2127, 0.3605, 0.7942], ["H", "2a", 0.3211, 0.4018, 0.6172], ["H", "2a", 0.3655, 0.0914, 0.2061], ["H", "2a", 0.3071, 0.6682, 0.6402], ["H", "2a", 0.3763, 0.5001, 0.478], ["H", "2a", 0.3445, 0.1537, 0.7277], ["H", "2a", 0.4568, 0.2931, 0.4865], ["H", "2a", 0.5043, 0.9362, 0.6499], ["H", "2a", 0.5014, 0.3306, 0.9163], ["O", "2a", 0.306, 0.8619, 0.2468], ["O", "2a", 0.3077, 0.7101, 0.3604], ["Br", "2a", 0.4857, 0.9523, 0.9142]], "relaxed_in": "r²SCAN+rVV10", "starting_structure": "a measured one from the Crystallography Open Database"}, "ground_state": {"method": "r²SCAN+rVV10", "program": "dft", "energy_above_hull_meV_per_atom": 176, "magnetic_order": "none"}, "notes_on_the_results": {"notes": ["Holes, whose edge lies at the zone-boundary point k = (0.5, 0.5, −0.5): 16.5 mₑ along a, 84 along b and 200 normal to the ab plane, with a harmonic mean of 38.8. Their density-of-states mass, with all bands and valleys, is 15.3 mₑ. Two bands meet at the edge, to within 5 meV.", "The remaining notes are on the crystal's structure and ground state.", "Its volume ends 8% smaller than in the measured structure from which it began. The calculation leaves out thermal and zero-point expansion."], "on_the_method": {"known_error": "We have no test on crystals of molecules or on bands as narrow as its electrons' and holes', whose masses depend strongly on the functional, and whose real carriers often hop as small polarons."}}, "run_times": {"this_property": ["r²SCAN+rVV10 single point with band energies, 5 runs (78 atoms, 12 k-points): from 10 s (bands at 1 k-point) to 2.9 min (bands at 320 k-points) on 16 vCPUs (AMD EPYC), summing to 8.7 min.", "BoltzTraP2, band interpolation and Boltzmann transport (78 atoms, 8 bands, 150 irreducible k-points): 3 s on 4 vCPUs (Intel Xeon).", "Together these used 2.3 vCPU-hours."]}}